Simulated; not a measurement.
{"material": "amorphous Si₂Y₂O₇ on 4H-SiC", "family": "amorphous insulators on GaN and silicon carbide", "design": {"channel": "4H-SiC", "host": "Y", "guest": "Si", "share": 0.5, "nitrogen": 0}, "what": "one periodic stack of amorphous Si₂Y₂O₇ and 4H-SiC(0001), with two interfaces", "formula": "Y18C120H24O75Si138", "method": "Quenched from the melt with the learned potential PET-MAD, and partly relaxed in r²SCAN with the channel's inner planes held. The barriers use this stack's line-up, HSE06 edges for the channel, and dielectric-dependent PBE0 edges for the vibrating glass. The channel is two mirrored halves, whose backs are capped with hydrogen and face each other across a gap.", "check_against_measurements": {"summary": "Barriers for holes were compared with 18 photoemission values from three groups, mostly of simple oxides on GaN. A change of insulator within one group's values was 0.63 eV off, against 1.03 eV for predicting no change, but among the metal oxides alone it was hardly better than predicting no change. Barriers for electrons failed the same check (1.6 eV off, no better than no change), and oxynitrides, the interface's own dipole and the other properties are unchecked.", "properties": {"barrier for holes": {"bar": "missed, with an error in a change of 0.63 eV, where 0.5 was allowed and predicting no change gives 1.03", "least_change_taken_as_resolved": "0.65 eV"}}, "failed": {"barrier for electrons": "an error in a change of 1.63 eV, against a bar of 0.50 and 1.60 for predicting no change"}}, "known_limit": "Against 12 measured cases on GaN and SiC, ten of this method's conduction edges were within about 0.8 eV, as often high as low. MgO's was about 3 eV too low, and that of an oxide of Al and Ti 1.5 eV too high. So a change in the barrier for electrons between insulators was no better than predicting none.", "caveats": ["By our own rule, a cell is partly crystallised if its cations' strongest Bragg peak is over half a perfect crystal's. Glassy ones have 0.15 to 0.4 of it, and some lie between.", "The hybrid's gaps of these glasses can miss those of real films by about 2 eV either way. Silica's is 9.9 eV against a measured 8.9 (Afanas'ev and Stesmans, 2000), and MgO's barriers on GaN are 2.3 eV for holes and 0.1 for electrons, against a measured 1.2 and 2.8 (Supardan and colleagues, 2019)."], "against_photoemission": "This very pair wasn't compared. In the check's SiO₂ on 4H-SiC, the insulator's conduction edge over the channel's valence edge is 0.13 eV above one group's measured value, and the barrier for holes is 0.88 eV above one group's measured value. This design may miss by another amount.", "quench_ps": 13.8, "partly_crystallised": false, "strongest_bragg_peak_of_the_cations": 0.194, "barriers_ev": {"electrons": 1.346, "holes": 2.812}, "r2scan_gap_at_one_k_point_ev": 3.1, "largest_force_left_ev_angstrom": 0.106, "structure_from_learned_potential": {"lattice_angstrom": [[9.228, 5.328, 0.0], [-9.228, 5.328, 0.0], [0.0, 0.0, 45.36]], "sites_fractional": [["Si", 0.0019, 0.503, 0.6023], ["Si", 0.165, 0.8325, 0.605], ["Si", 0.9986, 0.0065, 0.6057], ["Si", 0.1641, 0.3365, 0.6038], ["Si", 0.3367, 0.6712, 0.6037], ["Si", 0.3332, 0.165, 0.6051], ["Si", 0.5023, 0.5009, 0.6046], ["Si", 0.6666, 0.8375, 0.6057], ["Si", 0.4972, 0.9984, 0.6051], ["Si", 0.6681, 0.3333, 0.6032], ["Si", 0.8323, 0.6662, 0.6044], ["Si", 0.8346, 0.1676, 0.6027], ["C", 0.1674, 0.6679, 0.5899], ["C", 0.3318, 0.9994, 0.5905], ["C", 0.1673, 0.1695, 0.5913], ["C", 0.334, 0.5004, 0.591], ["C", 0.5023, 0.8362, 0.5901], ["C", 0.5003, 0.3327, 0.5908], ["C", 0.6675, 0.6695, 0.5913], ["C", 0.8327, 0.0003, 0.59], ["C", 0.6658, 0.1658, 0.5907], ["C", 0.8341, 0.5019, 0.5895], ["C", 0.9979, 0.8364, 0.5922], ["C", 0.9998, 0.3358, 0.5893], ["Si", 0.167, 0.6672, 0.5485], ["Si", 0.3331, 0.9997, 0.549], ["Si", 0.1667, 0.1669, 0.5491], ["Si", 0.3333, 0.4997, 0.5489], ["Si", 0.5007, 0.8341, 0.5488], ["Si", 0.4998, 0.3329, 0.5489], ["Si", 0.667, 0.6675, 0.5491], ["Si", 0.8329, 0.9994, 0.5487], ["Si", 0.666, 0.166, 0.5488], ["Si", 0.8334, 0.5005, 0.5481], ["Si", 0.9994, 0.8342, 0.5494], ["Si", 0.0001, 0.3338, 0.548], ["C", 0.1667, 0.5, 0.5349], ["C", 0.3333, 0.8333, 0.5349], ["C", 0.1667, 1.0, 0.5349], ["C", 0.3333, 0.3333, 0.5349], ["C", 0.5, 0.6667, 0.5349], ["C", 0.5, 0.1667, 0.5349], ["C", 0.6667, 0.5, 0.5349], ["C", 0.8333, 0.8333, 0.5349], ["C", 0.6667, 1.0, 0.5349], ["C", 0.8333, 0.3333, 0.5349], ["C", 0.0, 0.6667, 0.5349], ["C", 0.0, 0.1667, 0.5349], ["Si", 0.1667, 0.5, 0.4931], ["Si", 0.3333, 0.8333, 0.4931], ["Si", 0.1667, 1.0, 0.4931], ["Si", 0.3333, 0.3333, 0.4931], ["Si", 0.5, 0.6667, 0.4931], ["Si", 0.5, 0.1667, 0.4931], ["Si", 0.6667, 0.5, 0.4931], ["Si", 0.8333, 0.8333, 0.4931], ["Si", 0.6667, 1.0, 0.4931], ["Si", 0.8333, 0.3333, 0.4931], ["Si", 0.0, 0.6667, 0.4931], ["Si", 0.0, 0.1667, 0.4931], ["C", 0.1667, 0.6667, 0.4792], ["C", 0.3333, 0.0, 0.4792], ["C", 0.1667, 0.1667, 0.4792], ["C", 0.3333, 0.5, 0.4792], ["C", 0.5, 0.8333, 0.4792], ["C", 0.5, 0.3333, 0.4792], ["C", 0.6667, 0.6667, 0.4792], ["C", 0.8333, 0.0, 0.4792], ["C", 0.6667, 0.1667, 0.4792], ["C", 0.8333, 0.5, 0.4792], ["C", 0.0, 0.8333, 0.4792], ["C", 0.0, 0.3333, 0.4792], ["Si", 0.1667, 0.6667, 0.4376], ["Si", 0.3333, 0.0, 0.4376], ["Si", 0.1667, 0.1667, 0.4376], ["Si", 0.3333, 0.5, 0.4376], ["Si", 0.5, 0.8333, 0.4376], ["Si", 0.5, 0.3333, 0.4376], ["Si", 0.6667, 0.6667, 0.4376], ["Si", 0.8333, 0.0, 0.4376], ["Si", 0.6667, 0.1667, 0.4376], ["Si", 0.8333, 0.5, 0.4376], ["Si", 0.0, 0.8333, 0.4376], ["Si", 0.0, 0.3333, 0.4376], ["C", 1.0, 0.5, 0.4239], ["C", 0.1667, 0.8333, 0.4239], ["C", 0.0, 0.0, 0.4239], ["C", 0.1667, 0.3333, 0.4239], ["C", 0.3333, 0.6667, 0.4239], ["C", 0.3333, 0.1667, 0.4239], ["C", 0.5, 0.5, 0.4239], ["C", 0.6667, 0.8333, 0.4239], ["C", 0.5, 1.0, 0.4239], ["C", 0.6667, 0.3333, 0.4239], ["C", 0.8333, 0.6667, 0.4239], ["C", 0.8333, 0.1667, 0.4239], ["Si", 1.0, 0.5, 0.3821], ["Si", 0.1667, 0.8333, 0.3821], ["Si", 0.0, 0.0, 0.3821], ["Si", 0.1667, 0.3333, 0.3821], ["Si", 0.3333, 0.6667, 0.3821], ["Si", 0.3333, 0.1667, 0.3821], ["Si", 0.5, 0.5, 0.3821], ["Si", 0.6667, 0.8333, 0.3821], ["Si", 0.5, 1.0, 0.3821], ["Si", 0.6667, 0.3333, 0.3821], ["Si", 0.8333, 0.6667, 0.3821], ["Si", 0.8333, 0.1667, 0.3821], ["C", 0.1667, 0.6667, 0.3682], ["C", 0.3333, 0.0, 0.3682], ["C", 0.1667, 0.1667, 0.3682], ["C", 0.3333, 0.5, 0.3682], ["C", 0.5, 0.8333, 0.3682], ["C", 0.5, 0.3333, 0.3682], ["C", 0.6667, 0.6667, 0.3682], ["C", 0.8333, 0.0, 0.3682], ["C", 0.6667, 0.1667, 0.3682], ["C", 0.8333, 0.5, 0.3682], ["C", 0.0, 0.8333, 0.3682], ["C", 0.0, 0.3333, 0.3682], ["H", 0.1667, 0.6667, 0.3446], ["H", 0.3333, 0.0, 0.3446], ["H", 0.1667, 0.1667, 0.3446], ["H", 0.3333, 0.5, 0.3446], ["H", 0.5, 0.8333, 0.3446], ["H", 0.5, 0.3333, 0.3446], ["H", 0.6667, 0.6667, 0.3446], ["H", 0.8333, 0.0, 0.3446], ["H", 0.6667, 0.1667, 0.3446], ["H", 0.8333, 0.5, 0.3446], ["H", 0.0, 0.8333, 0.3446], ["H", 0.0, 0.3333, 0.3446], ["Si", 0.9987, 0.4976, 0.9998], ["Si", 0.1681, 0.838, 0.0001], ["Si", 0.9921, 0.0014, 0.9975], ["Si", 0.1692, 0.3385, 0.9979], ["Si", 0.3333, 0.6687, 0.9975], ["Si", 0.3324, 0.169, 0.001], ["Si", 0.5026, 0.5041, 0.9998], ["Si", 0.6622, 0.8295, 0.0012], ["Si", 0.4985, 0.0003, 0.0013], ["Si", 0.6685, 0.3359, 0.0007], ["Si", 0.8371, 0.6648, 0.0022], ["Si", 0.8329, 0.1657, 0.9999], ["C", 0.1651, 0.6675, 0.0123], ["C", 0.3332, 0.0023, 0.0152], ["C", 0.1631, 0.1669, 0.0122], ["C", 0.3357, 0.5037, 0.0131], ["C", 0.4981, 0.8337, 0.014], ["C", 0.5003, 0.3358, 0.0133], ["C", 0.6693, 0.6668, 0.0146], ["C", 0.8291, 0.9982, 0.014], ["C", 0.6664, 0.1676, 0.0134], ["C", 0.8348, 0.4982, 0.0157], ["C", 0.0007, 0.8382, 0.0127], ["C", 0.0003, 0.3334, 0.0134], ["Si", 0.1665, 0.6666, 0.0548], ["Si", 0.3331, 0.0002, 0.0561], ["Si", 0.1654, 0.1665, 0.0547], ["Si", 0.3336, 0.5008, 0.0548], ["Si", 0.4993, 0.833, 0.0555], ["Si", 0.5, 0.334, 0.0554], ["Si", 0.6669, 0.6665, 0.0559], ["Si", 0.8329, 0.9997, 0.0555], ["Si", 0.6669, 0.1669, 0.0555], ["Si", 0.8339, 0.4994, 0.0563], ["Si", 0.0005, 0.8351, 0.0551], ["Si", 0.0003, 0.3336, 0.0551], ["C", 0.1667, 0.5, 0.0693], ["C", 0.3333, 0.8333, 0.0693], ["C", 0.1667, 1.0, 0.0693], ["C", 0.3333, 0.3333, 0.0693], ["C", 0.5, 0.6667, 0.0693], ["C", 0.5, 0.1667, 0.0693], ["C", 0.6667, 0.5, 0.0693], ["C", 0.8333, 0.8333, 0.0693], ["C", 0.6667, 1.0, 0.0693], ["C", 0.8333, 0.3333, 0.0693], ["C", 0.0, 0.6667, 0.0693], ["C", 0.0, 0.1667, 0.0693], ["Si", 0.1667, 0.5, 0.111], ["Si", 0.3333, 0.8333, 0.111], ["Si", 0.1667, 1.0, 0.111], ["Si", 0.3333, 0.3333, 0.111], ["Si", 0.5, 0.6667, 0.111], ["Si", 0.5, 0.1667, 0.111], ["Si", 0.6667, 0.5, 0.111], ["Si", 0.8333, 0.8333, 0.111], ["Si", 0.6667, 1.0, 0.111], ["Si", 0.8333, 0.3333, 0.111], ["Si", 0.0, 0.6667, 0.111], ["Si", 0.0, 0.1667, 0.111], ["C", 0.1667, 0.6667, 0.1249], ["C", 0.3333, 0.0, 0.1249], ["C", 0.1667, 0.1667, 0.1249], ["C", 0.3333, 0.5, 0.1249], ["C", 0.5, 0.8333, 0.1249], ["C", 0.5, 0.3333, 0.1249], ["C", 0.6667, 0.6667, 0.1249], ["C", 0.8333, 0.0, 0.1249], ["C", 0.6667, 0.1667, 0.1249], ["C", 0.8333, 0.5, 0.1249], ["C", 0.0, 0.8333, 0.1249], ["C", 0.0, 0.3333, 0.1249], ["Si", 0.1667, 0.6667, 0.1665], ["Si", 0.3333, 0.0, 0.1665], ["Si", 0.1667, 0.1667, 0.1665], ["Si", 0.3333, 0.5, 0.1665], ["Si", 0.5, 0.8333, 0.1665], ["Si", 0.5, 0.3333, 0.1665], ["Si", 0.6667, 0.6667, 0.1665], ["Si", 0.8333, 0.0, 0.1665], ["Si", 0.6667, 0.1667, 0.1665], ["Si", 0.8333, 0.5, 0.1665], ["Si", 0.0, 0.8333, 0.1665], ["Si", 0.0, 0.3333, 0.1665], ["C", 1.0, 0.5, 0.1803], ["C", 0.1667, 0.8333, 0.1803], ["C", 0.0, 0.0, 0.1803], ["C", 0.1667, 0.3333, 0.1803], ["C", 0.3333, 0.6667, 0.1803], ["C", 0.3333, 0.1667, 0.1803], ["C", 0.5, 0.5, 0.1803], ["C", 0.6667, 0.8333, 0.1803], ["C", 0.5, 1.0, 0.1803], ["C", 0.6667, 0.3333, 0.1803], ["C", 0.8333, 0.6667, 0.1803], ["C", 0.8333, 0.1667, 0.1803], ["Si", 1.0, 0.5, 0.222], ["Si", 0.1667, 0.8333, 0.222], ["Si", 0.0, 0.0, 0.222], ["Si", 0.1667, 0.3333, 0.222], ["Si", 0.3333, 0.6667, 0.222], ["Si", 0.3333, 0.1667, 0.222], ["Si", 0.5, 0.5, 0.222], ["Si", 0.6667, 0.8333, 0.222], ["Si", 0.5, 1.0, 0.222], ["Si", 0.6667, 0.3333, 0.222], ["Si", 0.8333, 0.6667, 0.222], ["Si", 0.8333, 0.1667, 0.222], ["C", 0.1667, 0.6667, 0.2359], ["C", 0.3333, 0.0, 0.2359], ["C", 0.1667, 0.1667, 0.2359], ["C", 0.3333, 0.5, 0.2359], ["C", 0.5, 0.8333, 0.2359], ["C", 0.5, 0.3333, 0.2359], ["C", 0.6667, 0.6667, 0.2359], ["C", 0.8333, 0.0, 0.2359], ["C", 0.6667, 0.1667, 0.2359], ["C", 0.8333, 0.5, 0.2359], ["C", 0.0, 0.8333, 0.2359], ["C", 0.0, 0.3333, 0.2359], ["H", 0.1667, 0.6667, 0.2595], ["H", 0.3333, 0.0, 0.2595], ["H", 0.1667, 0.1667, 0.2595], ["H", 0.3333, 0.5, 0.2595], ["H", 0.5, 0.8333, 0.2595], ["H", 0.5, 0.3333, 0.2595], ["H", 0.6667, 0.6667, 0.2595], ["H", 0.8333, 0.0, 0.2595], ["H", 0.6667, 0.1667, 0.2595], ["H", 0.8333, 0.5, 0.2595], ["H", 0.0, 0.8333, 0.2595], ["H", 0.0, 0.3333, 0.2595], ["Si", 0.7387, 0.4907, 0.7126], ["O", 0.9976, 0.0364, 0.6418], ["O", 0.4873, 0.6422, 0.9154], ["O", 0.1594, 0.8244, 0.6402], ["O", 0.8329, 0.1551, 0.9642], ["Si", 0.1446, 0.1347, 0.715], ["Y", 0.7854, 0.1425, 0.8857], ["O", 0.8496, 0.6442, 0.9669], ["O", 0.7032, 0.1303, 0.7345], ["O", 0.6481, 0.4978, 0.8088], ["O", 0.3538, 0.0049, 0.9178], ["O", 0.1325, 0.2396, 0.7406], ["Y", 0.5138, 0.9985, 0.8258], ["O", 0.38, 0.1435, 0.869], ["O", 0.8728, 0.7156, 0.8769], ["O", 0.0689, 0.9855, 0.7833], ["Y", 0.5549, 0.7679, 0.7502], ["O", 0.0759, 0.8101, 0.8383], ["O", 0.4788, 0.9579, 0.8744], ["O", 0.2414, 0.7598, 0.6995], ["O", 0.9873, 0.1835, 0.9157], ["O", 0.7528, 0.4161, 0.7428], ["O", 0.3014, 0.1462, 0.7078], ["O", 0.9761, 0.4886, 0.9626], ["O", 0.8841, 0.2179, 0.7771], ["Si", 0.9994, 0.1769, 0.6586], ["O", 0.3929, 0.5362, 0.7992], ["O", 0.7383, 0.974, 0.9193], ["O", 0.1724, 0.3509, 0.963], ["O", 0.0223, 0.9703, 0.7169], ["O", 0.1375, 0.2147, 0.6842], ["Si", 0.339, 0.015, 0.9529], ["Y", 0.9466, 0.8009, 0.748], ["Y", 0.657, 0.0207, 0.6767], ["O", 0.5708, 0.3901, 0.7027], ["Si", 0.2421, 0.0604, 0.7922], ["O", 0.3945, 0.5387, 0.6903], ["Y", 0.2084, 0.1859, 0.8636], ["O", 0.9948, 0.3466, 0.8715], ["O", 0.8444, 0.4774, 0.6876], ["Si", 0.4687, 0.0937, 0.8895], ["O", 0.4953, 0.9983, 0.641], ["Si", 0.199, 0.6808, 0.7319], ["O", 0.6135, 0.1726, 0.7856], ["O", 0.3408, 0.1585, 0.9646], ["Si", 0.6005, 0.67, 0.9436], ["O", 0.8236, 0.5129, 0.9162], ["O", 0.6248, 0.8389, 0.706], ["Si", 0.9462, 0.8279, 0.8503], ["Si", 0.8379, 0.4929, 0.6522], ["Si", 0.7125, 0.1139, 0.7694], ["O", 0.4773, 0.0005, 0.965], ["Si", 0.3776, 0.6217, 0.8271], ["O", 0.0808, 0.2764, 0.8227], ["Y", 0.7779, 0.4105, 0.7924], ["O", 0.3413, 0.1802, 0.7668], ["O", 0.305, 0.9552, 0.8001], ["O", 0.811, 0.7892, 0.826], ["O", 0.7249, 0.7328, 0.7715], ["Si", 0.4625, 0.5375, 0.8856], ["O", 0.99, 0.9967, 0.8556], ["Y", 0.3775, 0.3366, 0.6735], ["Y", 0.1434, 0.7158, 0.806], ["Y", 0.9508, 0.2842, 0.7289], ["O", 0.69, 0.3571, 0.9647], ["Y", 0.8879, 0.0414, 0.8132], ["O", 0.6949, 0.3495, 0.6396], ["O", 0.3375, 0.6785, 0.9623], ["O", 0.218, 0.6326, 0.9035], ["O", 0.4717, 0.6275, 0.8559], ["O", 0.2073, 0.5518, 0.8368], ["Y", 0.625, 0.6804, 0.6761], ["O", 0.335, 0.1621, 0.6412], ["O", 0.7417, 0.7029, 0.9252], ["O", 0.3054, 0.3946, 0.8889], ["O", 0.6434, 0.8065, 0.9652], ["O", 0.9619, 0.0013, 0.9615], ["O", 0.6623, 0.9541, 0.782], ["O", 0.2613, 0.1781, 0.8179], ["Y", 0.2152, 0.5624, 0.6743], ["O", 0.7443, 0.0791, 0.8387], ["Y", 0.5091, 0.1942, 0.7333], ["O", 0.1378, 0.3331, 0.6408], ["Si", 0.8335, 0.4985, 0.9514], ["O", 0.3403, 0.6748, 0.6388], ["O", 0.8521, 0.1691, 0.6386], ["Y", 0.3968, 0.7978, 0.9193], ["O", 0.8971, 0.1671, 0.6879], ["O", 0.333, 0.7007, 0.7517], ["O", 0.9619, 0.4568, 0.8188], ["O", 0.5242, 0.5234, 0.9635], ["O", 0.1065, 0.7279, 0.7529], ["Si", 0.0506, 0.3999, 0.8388], ["Si", 0.7573, 0.6626, 0.8003], ["O", 0.8252, 0.6351, 0.6416], ["Y", 0.2484, 0.3216, 0.7845], ["O", 0.1923, 0.869, 0.9639], ["Si", 0.879, 0.0668, 0.9402], ["O", 0.4027, 0.7763, 0.8164], ["O", 0.6688, 0.8444, 0.642], ["O", 0.5978, 0.5071, 0.886], ["O", 0.5007, 0.0647, 0.6976], ["O", 0.7769, 0.6569, 0.7131], ["O", 0.9034, 0.6564, 0.7901], ["Si", 0.7592, 0.6059, 0.9001], ["O", 0.512, 0.5016, 0.6403], ["Y", 0.3064, 0.971, 0.6721], ["Y", 0.1396, 0.4242, 0.9206], ["O", 0.9882, 0.5028, 0.6398], ["O", 0.1022, 0.5079, 0.7218], ["O", 0.6304, 0.2085, 0.8985]]}, "structure_after_r2scan": {"lattice_angstrom": [[9.228, 5.328, 0.0], [-9.228, 5.328, 0.0], [0.0, 0.0, 45.36]], "sites_fractional": [["Si", 0.0016, 0.5016, 0.6022], ["Si", 0.1645, 0.8313, 0.6048], ["Si", 0.9986, 0.005, 0.6054], ["Si", 0.1639, 0.3352, 0.6035], ["Si", 0.3357, 0.6696, 0.604], ["Si", 0.3332, 0.1637, 0.6049], ["Si", 0.5014, 0.4993, 0.6046], ["Si", 0.6665, 0.8361, 0.6054], ["Si", 0.4977, 0.9978, 0.6049], ["Si", 0.668, 0.3325, 0.6032], ["Si", 0.8323, 0.6651, 0.6043], ["Si", 0.8346, 0.1665, 0.6027], ["C", 0.1672, 0.6668, 0.5899], ["C", 0.3319, 0.9984, 0.5905], ["C", 0.1673, 0.1685, 0.5911], ["C", 0.3336, 0.4996, 0.591], ["C", 0.5015, 0.8346, 0.5903], ["C", 0.5004, 0.332, 0.5908], ["C", 0.6672, 0.668, 0.5914], ["C", 0.8326, 0.9994, 0.5899], ["C", 0.6662, 0.1655, 0.5908], ["C", 0.834, 0.501, 0.5895], ["C", 0.9975, 0.8353, 0.5921], ["C", 0.9995, 0.3348, 0.5893], ["Si", 0.167, 0.6669, 0.5486], ["Si", 0.3331, 0.9995, 0.549], ["Si", 0.1668, 0.1668, 0.5491], ["Si", 0.3332, 0.4996, 0.549], ["Si", 0.5004, 0.8337, 0.5489], ["Si", 0.4998, 0.3327, 0.5489], ["Si", 0.6669, 0.6673, 0.5491], ["Si", 0.8328, 0.9992, 0.5487], ["Si", 0.6661, 0.1659, 0.5488], ["Si", 0.8334, 0.5004, 0.5482], ["Si", 0.9992, 0.834, 0.5494], ["Si", 0.0001, 0.3337, 0.5481], ["C", 0.1667, 0.5, 0.5349], ["C", 0.3333, 0.8333, 0.5349], ["C", 0.1667, 1.0, 0.5349], ["C", 0.3333, 0.3333, 0.5349], ["C", 0.5, 0.6667, 0.5349], ["C", 0.5, 0.1667, 0.5349], ["C", 0.6667, 0.5, 0.5349], ["C", 0.8333, 0.8333, 0.5349], ["C", 0.6667, 1.0, 0.5349], ["C", 0.8333, 0.3333, 0.5349], ["C", 0.0, 0.6667, 0.5349], ["C", 0.0, 0.1667, 0.5349], ["Si", 0.1667, 0.5, 0.4931], ["Si", 0.3333, 0.8333, 0.4931], ["Si", 0.1667, 1.0, 0.4931], ["Si", 0.3333, 0.3333, 0.4931], ["Si", 0.5, 0.6667, 0.4931], ["Si", 0.5, 0.1667, 0.4931], ["Si", 0.6667, 0.5, 0.4931], ["Si", 0.8333, 0.8333, 0.4931], ["Si", 0.6667, 1.0, 0.4931], ["Si", 0.8333, 0.3333, 0.4931], ["Si", 0.0, 0.6667, 0.4931], ["Si", 0.0, 0.1667, 0.4931], ["C", 0.1667, 0.6667, 0.4792], ["C", 0.3333, 0.0, 0.4792], ["C", 0.1667, 0.1667, 0.4792], ["C", 0.3333, 0.5, 0.4792], ["C", 0.5, 0.8333, 0.4792], ["C", 0.5, 0.3333, 0.4792], ["C", 0.6667, 0.6667, 0.4792], ["C", 0.8333, 0.0, 0.4792], ["C", 0.6667, 0.1667, 0.4792], ["C", 0.8333, 0.5, 0.4792], ["C", 0.0, 0.8333, 0.4792], ["C", 0.0, 0.3333, 0.4792], ["Si", 0.1667, 0.6667, 0.4376], ["Si", 0.3333, 0.0, 0.4376], ["Si", 0.1667, 0.1667, 0.4376], ["Si", 0.3333, 0.5, 0.4376], ["Si", 0.5, 0.8333, 0.4376], ["Si", 0.5, 0.3333, 0.4376], ["Si", 0.6667, 0.6667, 0.4376], ["Si", 0.8333, 0.0, 0.4376], ["Si", 0.6667, 0.1667, 0.4376], ["Si", 0.8333, 0.5, 0.4376], ["Si", 0.0, 0.8333, 0.4376], ["Si", 0.0, 0.3333, 0.4376], ["C", 1.0, 0.5, 0.4239], ["C", 0.1667, 0.8333, 0.4239], ["C", 0.0, 0.0, 0.4239], ["C", 0.1667, 0.3333, 0.4239], ["C", 0.3333, 0.6667, 0.4239], ["C", 0.3333, 0.1667, 0.4239], ["C", 0.5, 0.5, 0.4239], ["C", 0.6667, 0.8333, 0.4239], ["C", 0.5, 1.0, 0.4239], ["C", 0.6667, 0.3333, 0.4239], ["C", 0.8333, 0.6667, 0.4239], ["C", 0.8333, 0.1667, 0.4239], ["Si", 1.0, 0.5, 0.3821], ["Si", 0.1667, 0.8333, 0.3821], ["Si", 0.0, 0.0, 0.3821], ["Si", 0.1667, 0.3333, 0.3821], ["Si", 0.3333, 0.6667, 0.3821], ["Si", 0.3333, 0.1667, 0.3821], ["Si", 0.5, 0.5, 0.3821], ["Si", 0.6667, 0.8333, 0.3821], ["Si", 0.5, 1.0, 0.3821], ["Si", 0.6667, 0.3333, 0.3821], ["Si", 0.8333, 0.6667, 0.3821], ["Si", 0.8333, 0.1667, 0.3821], ["C", 0.1667, 0.6667, 0.3682], ["C", 0.3333, 0.0, 0.3682], ["C", 0.1667, 0.1667, 0.3682], ["C", 0.3333, 0.5, 0.3682], ["C", 0.5, 0.8333, 0.3682], ["C", 0.5, 0.3333, 0.3682], ["C", 0.6667, 0.6667, 0.3682], ["C", 0.8333, 0.0, 0.3682], ["C", 0.6667, 0.1667, 0.3682], ["C", 0.8333, 0.5, 0.3682], ["C", 0.0, 0.8333, 0.3682], ["C", 0.0, 0.3333, 0.3682], ["H", 0.1667, 0.6667, 0.3446], ["H", 0.3333, 0.0, 0.3446], ["H", 0.1667, 0.1667, 0.3446], ["H", 0.3333, 0.5, 0.3446], ["H", 0.5, 0.8333, 0.3446], ["H", 0.5, 0.3333, 0.3446], ["H", 0.6667, 0.6667, 0.3446], ["H", 0.8333, 0.0, 0.3446], ["H", 0.6667, 0.1667, 0.3446], ["H", 0.8333, 0.5, 0.3446], ["H", 0.0, 0.8333, 0.3446], ["H", 0.0, 0.3333, 0.3446], ["Si", 0.9986, 0.497, 0.0], ["Si", 0.1678, 0.8369, 0.9999], ["Si", 0.9923, 0.0008, 0.9977], ["Si", 0.1688, 0.3374, 0.998], ["Si", 0.3332, 0.6676, 0.9977], ["Si", 0.3322, 0.1682, 0.0009], ["Si", 0.5025, 0.5031, 0.9999], ["Si", 0.662, 0.8288, 0.0013], ["Si", 0.4986, 0.9995, 0.0013], ["Si", 0.668, 0.3347, 0.0009], ["Si", 0.8366, 0.6643, 0.0022], ["Si", 0.8324, 0.1649, 1.0], ["C", 0.1651, 0.6669, 0.0123], ["C", 0.3331, 0.0015, 0.0151], ["C", 0.1634, 0.1663, 0.0121], ["C", 0.3355, 0.5025, 0.0131], ["C", 0.4982, 0.8332, 0.0139], ["C", 0.4999, 0.3348, 0.0132], ["C", 0.6692, 0.6662, 0.0145], ["C", 0.8291, 0.9975, 0.014], ["C", 0.6663, 0.1668, 0.0134], ["C", 0.8344, 0.4978, 0.0157], ["C", 0.0006, 0.8373, 0.0126], ["C", 0.9999, 0.3325, 0.0133], ["Si", 0.1664, 0.6664, 0.0548], ["Si", 0.333, 1.0, 0.056], ["Si", 0.1655, 0.1663, 0.0546], ["Si", 0.3336, 0.5005, 0.0548], ["Si", 0.4993, 0.833, 0.0555], ["Si", 0.4998, 0.3338, 0.0554], ["Si", 0.6669, 0.6664, 0.0558], ["Si", 0.8327, 0.9994, 0.0554], ["Si", 0.6668, 0.1667, 0.0554], ["Si", 0.8337, 0.4992, 0.0563], ["Si", 0.0004, 0.8349, 0.0551], ["Si", 0.0002, 0.3333, 0.0551], ["C", 0.1667, 0.5, 0.0693], ["C", 0.3333, 0.8333, 0.0693], ["C", 0.1667, 1.0, 0.0693], ["C", 0.3333, 0.3333, 0.0693], ["C", 0.5, 0.6667, 0.0693], ["C", 0.5, 0.1667, 0.0693], ["C", 0.6667, 0.5, 0.0693], ["C", 0.8333, 0.8333, 0.0693], ["C", 0.6667, 1.0, 0.0693], ["C", 0.8333, 0.3333, 0.0693], ["C", 0.0, 0.6667, 0.0693], ["C", 0.0, 0.1667, 0.0693], ["Si", 0.1667, 0.5, 0.111], ["Si", 0.3333, 0.8333, 0.111], ["Si", 0.1667, 1.0, 0.111], ["Si", 0.3333, 0.3333, 0.111], ["Si", 0.5, 0.6667, 0.111], ["Si", 0.5, 0.1667, 0.111], ["Si", 0.6667, 0.5, 0.111], ["Si", 0.8333, 0.8333, 0.111], ["Si", 0.6667, 1.0, 0.111], ["Si", 0.8333, 0.3333, 0.111], ["Si", 0.0, 0.6667, 0.111], ["Si", 0.0, 0.1667, 0.111], ["C", 0.1667, 0.6667, 0.1249], ["C", 0.3333, 0.0, 0.1249], ["C", 0.1667, 0.1667, 0.1249], ["C", 0.3333, 0.5, 0.1249], ["C", 0.5, 0.8333, 0.1249], ["C", 0.5, 0.3333, 0.1249], ["C", 0.6667, 0.6667, 0.1249], ["C", 0.8333, 0.0, 0.1249], ["C", 0.6667, 0.1667, 0.1249], ["C", 0.8333, 0.5, 0.1249], ["C", 0.0, 0.8333, 0.1249], ["C", 0.0, 0.3333, 0.1249], ["Si", 0.1667, 0.6667, 0.1665], ["Si", 0.3333, 0.0, 0.1665], ["Si", 0.1667, 0.1667, 0.1665], ["Si", 0.3333, 0.5, 0.1665], ["Si", 0.5, 0.8333, 0.1665], ["Si", 0.5, 0.3333, 0.1665], ["Si", 0.6667, 0.6667, 0.1665], ["Si", 0.8333, 0.0, 0.1665], ["Si", 0.6667, 0.1667, 0.1665], ["Si", 0.8333, 0.5, 0.1665], ["Si", 0.0, 0.8333, 0.1665], ["Si", 0.0, 0.3333, 0.1665], ["C", 1.0, 0.5, 0.1803], ["C", 0.1667, 0.8333, 0.1803], ["C", 0.0, 0.0, 0.1803], ["C", 0.1667, 0.3333, 0.1803], ["C", 0.3333, 0.6667, 0.1803], ["C", 0.3333, 0.1667, 0.1803], ["C", 0.5, 0.5, 0.1803], ["C", 0.6667, 0.8333, 0.1803], ["C", 0.5, 1.0, 0.1803], ["C", 0.6667, 0.3333, 0.1803], ["C", 0.8333, 0.6667, 0.1803], ["C", 0.8333, 0.1667, 0.1803], ["Si", 1.0, 0.5, 0.222], ["Si", 0.1667, 0.8333, 0.222], ["Si", 0.0, 0.0, 0.222], ["Si", 0.1667, 0.3333, 0.222], ["Si", 0.3333, 0.6667, 0.222], ["Si", 0.3333, 0.1667, 0.222], ["Si", 0.5, 0.5, 0.222], ["Si", 0.6667, 0.8333, 0.222], ["Si", 0.5, 1.0, 0.222], ["Si", 0.6667, 0.3333, 0.222], ["Si", 0.8333, 0.6667, 0.222], ["Si", 0.8333, 0.1667, 0.222], ["C", 0.1667, 0.6667, 0.2359], ["C", 0.3333, 0.0, 0.2359], ["C", 0.1667, 0.1667, 0.2359], ["C", 0.3333, 0.5, 0.2359], ["C", 0.5, 0.8333, 0.2359], ["C", 0.5, 0.3333, 0.2359], ["C", 0.6667, 0.6667, 0.2359], ["C", 0.8333, 0.0, 0.2359], ["C", 0.6667, 0.1667, 0.2359], ["C", 0.8333, 0.5, 0.2359], ["C", 0.0, 0.8333, 0.2359], ["C", 0.0, 0.3333, 0.2359], ["H", 0.1667, 0.6667, 0.2595], ["H", 0.3333, 0.0, 0.2595], ["H", 0.1667, 0.1667, 0.2595], ["H", 0.3333, 0.5, 0.2595], ["H", 0.5, 0.8333, 0.2595], ["H", 0.5, 0.3333, 0.2595], ["H", 0.6667, 0.6667, 0.2595], ["H", 0.8333, 0.0, 0.2595], ["H", 0.6667, 0.1667, 0.2595], ["H", 0.8333, 0.5, 0.2595], ["H", 0.0, 0.8333, 0.2595], ["H", 0.0, 0.3333, 0.2595], ["Si", 0.7368, 0.4834, 0.7131], ["O", 0.9982, 0.0344, 0.6415], ["O", 0.4879, 0.6391, 0.9154], ["O", 0.157, 0.8226, 0.6399], ["O", 0.8309, 0.1526, 0.9642], ["Si", 0.1434, 0.1283, 0.7146], ["Y", 0.7833, 0.1348, 0.8855], ["O", 0.8491, 0.6428, 0.9668], ["O", 0.7051, 0.1269, 0.7348], ["O", 0.647, 0.4971, 0.8087], ["O", 0.3557, 0.0052, 0.9176], ["O", 0.1378, 0.2367, 0.74], ["Y", 0.5142, 0.9896, 0.8257], ["O", 0.3845, 0.1389, 0.8677], ["O", 0.8755, 0.7107, 0.8773], ["O", 0.0719, 0.9789, 0.7831], ["Y", 0.5532, 0.757, 0.7489], ["O", 0.0775, 0.8005, 0.8383], ["O", 0.4851, 0.9557, 0.875], ["O", 0.24, 0.7504, 0.6988], ["O", 0.9853, 0.1834, 0.9159], ["O", 0.7547, 0.4111, 0.7433], ["O", 0.2973, 0.1334, 0.7076], ["O", 0.976, 0.4877, 0.9627], ["O", 0.8859, 0.1931, 0.7767], ["Si", 0.001, 0.1749, 0.6584], ["O", 0.3882, 0.5284, 0.7995], ["O", 0.7386, 0.9704, 0.9195], ["O", 0.1714, 0.3489, 0.963], ["O", 0.0141, 0.9669, 0.717], ["O", 0.1403, 0.2117, 0.6838], ["Si", 0.3389, 0.0138, 0.9527], ["Y", 0.9467, 0.7967, 0.7478], ["Y", 0.659, 0.0168, 0.6762], ["O", 0.5698, 0.3767, 0.7033], ["Si", 0.2448, 0.0548, 0.792], ["O", 0.3991, 0.5333, 0.6913], ["Y", 0.213, 0.1827, 0.8633], ["O", 0.9841, 0.3403, 0.8703], ["O", 0.844, 0.4766, 0.6876], ["Si", 0.4713, 0.0909, 0.8893], ["O", 0.4971, 0.9975, 0.6408], ["Si", 0.1983, 0.6749, 0.7314], ["O", 0.6194, 0.1671, 0.7863], ["O", 0.3403, 0.1568, 0.9644], ["Si", 0.6009, 0.6676, 0.9437], ["O", 0.8232, 0.5094, 0.9165], ["O", 0.6258, 0.8349, 0.7053], ["Si", 0.9511, 0.8223, 0.8507], ["Si", 0.8384, 0.492, 0.6523], ["Si", 0.7123, 0.1026, 0.7696], ["O", 0.4768, 0.9989, 0.9648], ["Si", 0.374, 0.6137, 0.8276], ["O", 0.0812, 0.2672, 0.823], ["Y", 0.7724, 0.405, 0.7929], ["O", 0.3444, 0.1753, 0.7667], ["O", 0.3074, 0.9494, 0.7995], ["O", 0.816, 0.7854, 0.8265], ["O", 0.7296, 0.7353, 0.7721], ["Si", 0.4637, 0.5352, 0.8857], ["O", 0.9968, 0.9912, 0.8561], ["Y", 0.3815, 0.3302, 0.6738], ["Y", 0.1445, 0.7095, 0.8051], ["Y", 0.9514, 0.2764, 0.7294], ["O", 0.6894, 0.3552, 0.9648], ["Y", 0.8895, 0.0326, 0.8133], ["O", 0.6946, 0.349, 0.6397], ["O", 0.3375, 0.6754, 0.9624], ["O", 0.2226, 0.6319, 0.9037], ["O", 0.4737, 0.6242, 0.8558], ["O", 0.2055, 0.5403, 0.838], ["Y", 0.6274, 0.6779, 0.6753], ["O", 0.3354, 0.1592, 0.641], ["O", 0.7415, 0.7008, 0.925], ["O", 0.3064, 0.3917, 0.8886], ["O", 0.6426, 0.8039, 0.9652], ["O", 0.9625, 0.0007, 0.9615], ["O", 0.6497, 0.9401, 0.7815], ["O", 0.2637, 0.172, 0.8177], ["Y", 0.2171, 0.5516, 0.6746], ["O", 0.7445, 0.0687, 0.8383], ["Y", 0.5084, 0.1822, 0.7334], ["O", 0.1382, 0.3315, 0.6407], ["Si", 0.8328, 0.4966, 0.9518], ["O", 0.3381, 0.6711, 0.6394], ["O", 0.8535, 0.1678, 0.6386], ["Y", 0.3986, 0.7968, 0.9202], ["O", 0.8999, 0.1645, 0.688], ["O", 0.3329, 0.6976, 0.7514], ["O", 0.9668, 0.4476, 0.8155], ["O", 0.5247, 0.5211, 0.9635], ["O", 0.1069, 0.7249, 0.7521], ["Si", 0.0481, 0.3909, 0.838], ["Si", 0.7601, 0.6613, 0.8004], ["O", 0.825, 0.634, 0.6417], ["Y", 0.2483, 0.3141, 0.7844], ["O", 0.1923, 0.8679, 0.9636], ["Si", 0.879, 0.066, 0.9405], ["O", 0.3953, 0.767, 0.8172], ["O", 0.6698, 0.8427, 0.6417], ["O", 0.5989, 0.5043, 0.886], ["O", 0.4993, 0.0526, 0.698], ["O", 0.7689, 0.6479, 0.7139], ["O", 0.9034, 0.6513, 0.79], ["Si", 0.76, 0.6028, 0.9004], ["O", 0.5092, 0.4981, 0.6405], ["Y", 0.3078, 0.9641, 0.6713], ["Y", 0.14, 0.4236, 0.9211], ["O", 0.9873, 0.5007, 0.6397], ["O", 0.1022, 0.5009, 0.7222], ["O", 0.6331, 0.2078, 0.898]]}, "definitions": "The barrier for holes is the channel's valence edge less the insulator's, and that for electrons is the insulator's conduction edge less the channel's. By our own rule, the glass's valence edge passes over one filled level for every 20 anions, which in oxides usually puts it 0.2 to 0.7 eV under the highest, and with nitrogen can put it further. Its conduction edge passes over up to as many empty levels that are spread over fewer than ten atoms.", "run_times": ["r²SCAN and HSE06 on the channel's crystal (8 atoms): 8 s on 16 vCPUs (Intel Xeon).", "melt, quench and vibrations of the glass with PET-MAD, 6 runs (110 atoms): 1,613 to 2,934 s each on 4 vCPUs (AMD EPYC).", "r²SCAN relaxation of the glass in the DFT code, 6 runs (110 atoms): 93 to 789 s each on 16 vCPUs (AMD EPYC, Intel Xeon).", "levels of the glass in the DFT code, once with HSE06 and twice with dielectric-dependent PBE0, 6 runs (110 atoms): 239 to 396 s each on 16 vCPUs (AMD EPYC, Intel Xeon).", "melt and quench of the insulator on the channel with PET-MAD, 10 runs (279 atoms): 650 to 1,751 s each on 16 vCPUs (AMD EPYC, Intel Xeon).", "r²SCAN relaxation of the stack in the DFT code, 10 runs (375 atoms): 175 to 555 s each on 16 vCPUs (AMD EPYC, Intel Xeon)."]}